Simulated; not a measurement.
{"formula": "Ca2SiS4", "space_group": "Pnma", "property": "point defect", "of": {"defect": "P on Si's site"}, "method": {"name": "r²SCAN supercell at one k-point, searched from several starting structures in PBEsol, corrected for its size, and set against HSE06's band edges", "program": "VASP 6.6.1, with our DFT code for the band edges and the permittivity, and pydefect 0.10.1 for the correction"}, "notes": ["Charges from +1 to −3 were calculated, in a supercell of 56 atoms whose images lie 10.3 Å apart. There, at one mean-value k-point, away from Γ, VASP relaxed 20 defect structures with PBEsol, and then, with r²SCAN, the best at each charge that the defect held. A relaxation stops, often at its first step in the second functional, once it is predicted to gain under 4 meV more in the first or 8 meV in the second, and that gain is counted. One that runs out of steps may have up to 50 meV left. The size correction (after Kumagai and Oba) uses a static permittivity of 7.5 to 8.0 by axis.", "The remaining notes are on the crystal's structure and ground state.", "The gap in r²SCAN is typically 20 to 30% too narrow, by our tests."], "caution": "Some of these results are doubtful; see the notes after them.", "structure": {"cell": {"a": 13.585, "b": 8.19, "c": 6.218}, "sites": [["Ca", "4a", 0, 0, 0], ["Ca", "4c", 0.227, 0.25, 0.4828], ["Si", "4c", 0.4067, 0.25, 0.9055], ["S", "4c", 0.0532, 0.25, 0.7223], ["S", "4c", 0.4074, 0.25, 0.2455], ["S", "8d", 0.167, 0.5438, 0.2688]], "relaxed_in": "r²SCAN", "starting_structure": "a calculated one from the Materials Project"}, "values": {"host_band_gap_eV": 4.25, "stable_charges": [1, -1, -2, -3], "transition_levels": [{"charges": "+1/-1", "above_valence_band_eV": 2.61, "below_conduction_band_eV": 1.64}, {"charges": "-1/-2", "above_valence_band_eV": 4.13, "below_conduction_band_eV": 0.12}, {"charges": "-2/-3", "above_valence_band_eV": 4.18, "below_conduction_band_eV": 0.07}], "formation_energy_with_fermi_level_at_valence_band_top_eV": {"+1": -1.21, "0": 1.72, "-1": 4.01, "-2": 8.15, "-3": 12.33}, "formation_energy_with_fermi_level_in_mid_gap_eV": 0.91, "growth_for_these_energies": {"favours_the_defect": "most", "chemical_potentials_from_elements_at_0_K_eV": {"P": 0.0, "Si": -1.25}, "in_equilibrium_with": ["solid CaS from the Materials Project", "solid Ca₂P₂S₆ from the Materials Project"]}, "unpaired_electrons": {"+1": 0, "-1": 0, "-2": 1, "-3": 0}, "capture_of_a_carrier": {"charge_before": -1, "captures": "hole", "zero_phonon_line_eV": 2.29, "relaxation_energy_eV": 1.38, "mean_phonon_energy_meV": null, "huang_rhys_factor": null, "classical_barrier_to_nonradiative_capture_eV": null, "emission_peak_if_radiative_eV": 0.91, "emission_width_at_300_K_eV": 0.64}}, "ground_state": {"method": "r²SCAN", "program": "our DFT code", "energy_above_hull_meV_per_atom": 0, "magnetic_order": "none"}, "notes_on_the_results": {"notes": ["Aligned by the mean electrostatic potential, HSE06's valence-band top lies 0.44 eV below r²SCAN's, and its conduction-band bottom 0.26 eV above r²SCAN's, whose gap is 3.55 eV with the supercell's settings. Unless it is said below, a deep level stays put while those edges move, so its depth changes by that edge's shift.", "The level (+1/−1) takes more than one electron at once (negative U), and there the charge 0 lies 0.32 eV higher.", "At a charge of +1, it has 4 S at 2.03 to 2.07 Å, where Si had 4 S at 2.11 to 2.14 Å. At a charge of −1, it has 3 S at 2.11 to 2.15 Å, where Si had 4 S at 2.11 to 2.14 Å (of which 1 S is now 3.74 Å away), and lies 0.3 Å off the site, and one S atom has moved 1.9 Å away from the defect's site. At a charge of −2, with one unpaired electron and 71% of the atoms' spin on one P and one S, it has 3 S at 2.14 to 2.60 Å, where Si had 4 S at 2.11 to 2.14 Å (of which 1 S is now 3.74 Å away), and lies 0.3 Å off the site, and one S atom has moved 2.0 Å away from the defect's site. At a charge of −3, it has 2 S at 2.15 Å, where Si had 4 S at 2.11 to 2.14 Å (of which 2 S are now 3.13 to 3.55 Å away), and lies 0.7 Å off the site, and one S atom has moved 2.0 Å away from the defect's site.", "At a charge of −1 the defect can capture a hole from the valence-band top, which frees 2.29 eV. The atoms then rearrange, by 12.9 amu^½ Å in mass-weighted distance, and give 1.38 eV to phonons, so the emission peaks at 0.91 eV. Of that relaxation, 0.17 eV is the correction for the cell's size, mostly for the ions' polarisation beyond it. The motion and its forces are only those within the cell. An atom moves by 1.5 Å or more, so that distance is too long if a like site lies nearer. By the forces that set off that motion, the phonons' mean energy is 19 meV, and so the Huang–Rhys factor is 74. That makes the band 0.38 eV wide at half its height in the cold, and 0.64 eV at 300 K. The two states' parabolas cross 0.15 eV up, which is the classical barrier to capture without light. Any error in HSE06's gap passes into these energies. This capture is at the level (0/−1), 2.29 eV above the valence-band top and 1.96 eV below the conduction-band bottom. That isn't among the levels above, since the state at a charge of 0 misses being stable by 0.32 eV where it comes nearest. In that state, with one unpaired electron and 76% of the atoms' spin on one P and three S, it has 4 S at 2.15 to 2.21 Å, where Si had 4 S at 2.11 to 2.14 Å. One pair of parabolas doesn't describe so long a move, so the phonons' energy, the Huang–Rhys factor and the barrier can't be trusted. The hole is taken from its band's edge, though by this method it first traps itself in this crystal, by 0.21 eV, which would lower the zero-phonon line by as much. In our tests in GaN, this method's emission peaks were 0.15 to 0.9 eV too low.", "That near the conduction-band bottom, and at so high a charge, (−1/−2) and (−2/−3) may not lie in the gap at all, given the error of the correction for the cell's size.", "With the Fermi level less than 1.21 eV above the valence-band top, or less than 0.24 eV below the conduction-band bottom, its energy is below zero, so it would form until it had pushed the Fermi level back.", "The size correction reaches 1.7 eV, so the energy at a charge of −3 is less sure. The level (−1/−2) lies inside r²SCAN's own conduction band, and would leave the gap if it moved with that edge to HSE06's. The level (−2/−3) lies inside r²SCAN's own conduction band, and would leave the gap if it moved with that edge to HSE06's. The charge −2 is stable by only 0.03 eV, which is within this method's error, so it may not be stable at all. Only the nearest neighbours are listed, so longer bonds may be left out. HSE06 often makes so wide a gap too narrow, by a few tenths of an eV or, in the widest, by over 2 eV, so levels may lie further from one edge or both than is given, and one just inside the true gap may be missed. The edges' error also passes into the formation energies of charged states, and of those with a shallow or localised carrier.", "The remaining notes are on the crystal's structure and ground state.", "Learned potentials relaxed some other structures of this formula and put them higher, and DFT didn't calculate them, so one may still be lower."], "on_the_method": {"known_error": "Twenty donors' levels were 0.15 eV from measured ones on average, but the seven deeper than 0.1 eV were 0.4 off and the worst 1.4; formation energies were 0.5 eV off for Schottky and Frenkel pairs, nearly all in halides, and a like calculation of neutral oxygen vacancies was 0.8 eV off."}}, "run_times": {"this_property": ["Our DFT code, r²SCAN single point (28 atoms, 18 k-points): 15 s on 4 vCPUs (Intel Xeon 6975P-C).", "Our DFT code, HSE06 single point with band energies (28 atoms, 8 k-points, bands at 1 k-point): 2.2 min on 16 vCPUs (AMD EPYC).", "Our DFT code, r²SCAN single point with band energies (28 atoms, 32 k-points, bands at 4 k-points): 11 s on 16 vCPUs (AMD EPYC).", "Our DFT code, r²SCAN DFPT Γ-point phonons, permittivity and Born charges with their ground state (28 atoms, 18 k-points, further k-points of its own for the field's response): 91 s on 16 vCPUs (AMD EPYC).", "pydefect, finite-size charge corrections, 22 runs: 2 to 4 s each on 4 vCPUs (AMD EPYC), summing to 50 s.", "Its runs, timed or not, include those on the perfect crystal, and any on an element, but not those behind its hull of competing phases."]}}